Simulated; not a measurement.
{"formula": "Ba2InSbO6", "space_group": "Fm-3m", "property": "relaxed structure and formation energy", "method": {"name": "r²SCAN", "program": "dft", "known_error": "On oxides and halides in our tests, it missed measured formation enthalpies by 0.07 eV per atom and volumes by 1% on average. Its competing phases and elements may have used any of our builds. Put on one zero, their energies agreed within 0.13 meV per atom in nine of ten, but about one magnetic run in fifty ended in another state."}, "notes": ["A learned potential took the relaxation's first steps, and DFT finished it. No distortion of lower symmetry was looked for, except any that an order of spins or orbitals brings, so the crystal may be unstable against one.", "The values with spin–orbit coupling rest on a further run, with no atom moved. All the others leave it out.", "The hull is built from a list of measured and predicted phases of these elements, in the same method. Most of those were relaxed by a learned potential and then loosely by DFT, which in a few left the potential's cell as it was.", "Our list of phases has no other structure of this formula, so none was compared.", "The relaxed crystal is itself among the listed phases, one from the Materials Project.", "The gap of an oxide of Zn, Cd, In or tetravalent Sn in r²SCAN is often half the real one."], "structure": {"cell": {"a": 8.291}, "sites": [["Ba", "8c", 0.25, 0.25, 0.25], ["In", "4a", 0, 0, 0], ["Sb", "4b", 0.5, 0.5, 0.5], ["O", "24e", 0.26, 0, 0]], "relaxed_in": "r²SCAN", "before_relaxation": {"source": "a calculated one from the Materials Cloud three-dimensional crystals database, as copied in the data set Massive Atomic Diversity", "space_group": "Fm-3m", "cell": {"a": 8.286}, "sites": [["Ba", "8c", 0.25, 0.25, 0.25], ["In", "4a", 0, 0, 0], ["Sb", "4b", 0.5, 0.5, 0.5], ["O", "24e", 0.259, 0, 0]]}}, "values": {"formation_energy_eV_per_atom": -2.409, "energy_above_hull_meV_per_atom": 0, "cohesive_energy_eV_per_atom": 5.02, "band_gap_eV": 1.66, "gap_is_direct": true, "least_direct_gap_eV": 1.66, "density_g_per_cm3": 7.08, "volume_Å3_per_atom": 14.25, "magnetic_order": "none", "formation_energy_with_spin_orbit_eV_per_atom": -2.404, "band_gap_with_spin_orbit_eV": 1.66, "least_direct_gap_with_spin_orbit_eV": 1.66, "dimensions_of_bonding": 3, "is_polar": false, "nearest_neighbours_Å": {"Sb–O": 1.99, "In–O": 2.16, "Ba–O": 2.93}, "neighbours": {"Ba": "12 O at 2.93 Å [BaO₁₂ cuboctahedron]", "In": "6 O at 2.16 Å [InO₆ octahedron]", "Sb": "6 O at 1.99 Å [SbO₆ octahedron]", "O": "1 Sb at 1.99 Å, 1 In at 2.16 Å (Sb–O–In 180°) and 4 Ba at 2.93 Å"}, "shortest_distances_of_other_pairs_Å": {"Ba–In": 3.59, "Ba–Sb": 3.59}, "lowest_mixture_of_other_formulas": [{"formula": "Ba4InSbO8", "space_group": "Cmmm", "share_of_atoms": 0.6, "formation_energy_eV_per_atom": -2.564, "structure_is_from": "the Materials Project"}, {"formula": "BaSb2O6", "space_group": "P-31m", "share_of_atoms": 0.257, "formation_energy_eV_per_atom": -2.075, "structure_is_from": "the Materials Project"}, {"formula": "In2O3", "space_group": "Ia-3", "share_of_atoms": 0.143, "formation_energy_eV_per_atom": -1.851, "structure_is_from": "the Materials Project"}], "energy_above_that_mixture_meV_per_atom": -73}, "measured": ["Measured on Ba2InSbO6 (tetragonal): density 7.33 g/cm³."], "notes_on_the_results": {"notes": ["Through its 12 O, Ba shares faces with 6 Ba, 4 In and 4 Sb, and corners with 12 Ba. Through its 6 O, In shares faces with 8 Ba, and corners with 6 Sb. Through its 6 O, Sb shares faces with 8 Ba, and corners with 6 In.", "The formation energy is relative to bcc Ba, tetragonal In, rhombohedral Sb and O₂ molecules.", "No moments survive from a start with parallel spins.", "The band gap is direct, at Γ."]}, "run_times": {"relaxation_and_ground_state": ["r²SCAN single point, 3 runs (10 atoms): from 3 s (4×4×4 k-mesh) to 13 s (7×7×7 k-mesh) on 4 vCPUs, summing to 29 s.", "r²SCAN relaxation (10 atoms, 4×4×4 k-mesh, 3 steps): 7 s on 4 vCPUs (Intel Xeon 6975P-C).", "r²SCAN single point with band energies, 2 runs (10 atoms, 4×4×4 k-mesh): 4 s (bands at 2 k-points) and 5 s (bands at 32 k-points) on 4 vCPUs (Intel Xeon 6975P-C).", "r²SCAN+SOC single point with band energies (10 atoms, 4×4×4 k-mesh, bands at 6 k-points): 15 s on 4 vCPUs (Intel Xeon Platinum 8259CL).", "Together these used 4.0 vCPU-minutes."]}}